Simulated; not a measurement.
{"formula": "Tl2Fe(SO4)2·6H2O", "space_group": "P2_1/c", "property": "electric field gradients and quadrupole couplings", "method": {"name": "r²SCAN+U (U = 2.5 eV on Fe)", "program": "dft", "known_error": "In our tests on 74 crystals, none a known magnet or with a U, 83 quadrupole couplings lay typically 10% from the measured ones, but small ones can be far off, and in four salts with nearly degenerate d orbitals Fe's Mössbauer splittings were mostly 1.6 to 3 times too large."}, "notes": ["The gradients are for atoms at rest. Vzz is the tensor's principal value of largest size. A coupling is the size of eQVzz/h, for the isotope's tabulated quadrupole moment Q (Stone, IAEA, INDC(NDS)-0833, 2021). A site's number counts its element's sites in the structure's order.", "Spin–orbit coupling is left out, which can move the gradients at and beside Tl. In our tests it moved some heavy elements' by next to nothing, and Bi's in Bi₂Se₃ by over half.", "We haven't compared a gradient at Tl with measurement, so the known error doesn't cover it.", "The gradients are those of the magnetic state, whose order, uneven filling of the orbitals or slight distortion can give a site a gradient or an asymmetry that the structure's symmetry forbids. Where it makes a site's atoms differ, the largest is given. An NQR line leaves out the hyperfine field of that order, which would split it.", "Our tests had no ²H. Where water or a CH₃, NH₃ or NH₄ group turns, a measured coupling is an average, and can be far smaller.", "The remaining notes are on the crystal's structure and ground state.", "In our tests on oxides, the gap in r²SCAN with a U missed measured ones by 0.5 eV on average, and was about as often too wide as too narrow.", "With spin–orbit coupling a gap in r²SCAN+U is usually too narrow, so it needn't be nearer the real one than the gap without.", "r²SCAN+U can choose the wrong magnetic order, or give one to a crystal that really has none."], "caution": "Some of these results are doubtful; see the notes after them.", "values": {"sites": {"Tl": {"Vzz_1e21_V_per_m2": -3.68, "asymmetry": 0.57}, "Fe": {"Vzz_1e21_V_per_m2": 17.6, "asymmetry": 0.26}, "H1": {"Vzz_1e21_V_per_m2": 3.34, "asymmetry": 0.1, "isotope": "2H", "quadrupole_coupling_size_MHz": 0.231, "highest_NQR_line_MHz": 0.179}, "H2": {"Vzz_1e21_V_per_m2": 3.19, "asymmetry": 0.11, "isotope": "2H", "quadrupole_coupling_size_MHz": 0.22, "highest_NQR_line_MHz": 0.171}, "H3": {"Vzz_1e21_V_per_m2": 3.54, "asymmetry": 0.11, "isotope": "2H", "quadrupole_coupling_size_MHz": 0.245, "highest_NQR_line_MHz": 0.19}, "H4": {"Vzz_1e21_V_per_m2": 3.36, "asymmetry": 0.12, "isotope": "2H", "quadrupole_coupling_size_MHz": 0.232, "highest_NQR_line_MHz": 0.181}, "H5": {"Vzz_1e21_V_per_m2": 3.17, "asymmetry": 0.13, "isotope": "2H", "quadrupole_coupling_size_MHz": 0.219, "highest_NQR_line_MHz": 0.172}, "H6": {"Vzz_1e21_V_per_m2": 3.33, "asymmetry": 0.13, "isotope": "2H", "quadrupole_coupling_size_MHz": 0.23, "highest_NQR_line_MHz": 0.18}, "S": {"Vzz_1e21_V_per_m2": -0.77, "asymmetry": 0.59, "isotope": "33S", "quadrupole_coupling_size_MHz": 1.3, "highest_NQR_line_MHz": 0.685}, "O1": {"Vzz_1e21_V_per_m2": -12.1, "asymmetry": 0.82, "Vzz_axis": "at 86° to the line to its nearest atom, an H", "isotope": "17O", "quadrupole_coupling_size_MHz": 7.47, "highest_NQR_line_MHz": 2.04}, "O2": {"Vzz_1e21_V_per_m2": 13.6, "asymmetry": 0.04, "Vzz_axis": "towards a neighbouring S", "isotope": "17O", "quadrupole_coupling_size_MHz": 8.42, "highest_NQR_line_MHz": 2.52}, "O3": {"Vzz_1e21_V_per_m2": -12.6, "asymmetry": 0.84, "Vzz_axis": "at 86° to the line to its nearest atom, an H", "isotope": "17O", "quadrupole_coupling_size_MHz": 7.78, "highest_NQR_line_MHz": 2.11}, "O4": {"Vzz_1e21_V_per_m2": 13.3, "asymmetry": 0.08, "Vzz_axis": "towards a neighbouring S", "isotope": "17O", "quadrupole_coupling_size_MHz": 8.23, "highest_NQR_line_MHz": 2.47}, "O5": {"Vzz_1e21_V_per_m2": -12.8, "asymmetry": 0.7, "Vzz_axis": "at 84° to the line to its nearest atom, an H", "isotope": "17O", "quadrupole_coupling_size_MHz": 7.9, "highest_NQR_line_MHz": 2.2}, "O6": {"Vzz_1e21_V_per_m2": 13.4, "asymmetry": 0.05, "Vzz_axis": "towards a neighbouring S", "isotope": "17O", "quadrupole_coupling_size_MHz": 8.3, "highest_NQR_line_MHz": 2.49}, "O7": {"Vzz_1e21_V_per_m2": 13.3, "asymmetry": 0.06, "Vzz_axis": "towards a neighbouring S", "isotope": "17O", "quadrupole_coupling_size_MHz": 8.21, "highest_NQR_line_MHz": 2.46}}}, "structure": {"cell": {"a": 6.247, "b": 12.364, "c": 9.183, "beta": 105.56}, "sites": [["Tl", "4e", 0.3465, 0.15, 0.6324], ["Fe", "2a", 0, 0, 0], ["H", "4e", 0.0089, 0.6904, 0.6515], ["H", "4e", 0.0759, 0.5997, 0.7759], ["H", "4e", 0.0992, 0.1264, 0.2523], ["H", "4e", 0.3264, 0.0957, 0.2184], ["H", "4e", 0.3255, 0.6463, 0.5258], ["H", "4e", 0.3386, 0.5625, 0.4008], ["S", "4e", 0.2661, 0.6341, 0.0928], ["O", "4e", 0.0197, 0.115, 0.8261], ["O", "4e", 0.0521, 0.673, 0.1159], ["O", "4e", 0.1714, 0.116, 0.1712], ["O", "4e", 0.226, 0.5671, 0.955], ["O", "4e", 0.3002, 0.5697, 0.4972], ["O", "4e", 0.3857, 0.5671, 0.2245], ["O", "4e", 0.4084, 0.7282, 0.0814]], "relaxed_in": "r²SCAN+U (U = 2.5 eV on Fe)", "starting_structure": "a calculated one from the Materials Project"}, "ground_state": {"method": "r²SCAN+U", "program": "dft", "energy_above_hull_meV_per_atom": 0, "magnetic_order": "ferromagnetic", "kind_of_order_is_decided_in_this_method": false}, "notes_on_the_results": {"notes": ["By Löwdin's projections, O2's p orbital along the axis of Vzz holds 1.44 electrons, and the two across it 1.79 each on average; O4's p orbital along the axis of Vzz holds 1.45 electrons, and the two across it 1.78 each on average; O6's p orbital along the axis of Vzz holds 1.44 electrons, and the two across it 1.78 each on average. These counts move charge from anions to cations, so they compare only between sites with like neighbours, and to about 0.03 electron. In our tests such counts followed large changes of a gradient, but not always those of about 10%.", "Where the asymmetry is near 1, Vzz's sign and axis say little.", "The remaining notes are on the crystal's structure and ground state.", "The magnetic order is undecided, since the lowest states are too close to rank with confidence.", "The electrons with a U may settle in several states, and this is the lowest that a search found in this cell.", "The ground state's band edges weren't searched for again with spin–orbit coupling, so its gap with that may be too wide."]}, "run_times": {"this_property": ["r²SCAN+U single point with electric field gradients (62 atoms, 63 k-points, spin-polarised): 79 s on 16 vCPUs (AMD EPYC).", "r²SCAN+U single point (62 atoms, 63 k-points, spin-polarised): 91 s on 16 vCPUs (AMD EPYC).", "Together these used 45 vCPU-minutes."]}}